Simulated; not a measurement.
{"formula": "ScPt2Si2", "space_group": "P4/nmm", "property": "relaxed structure and formation energy", "method": {"name": "r²SCAN", "program": "dft", "known_error": "On alloys and other crystals with few anions or none in our tests, it missed measured formation enthalpies by 0.05 eV per atom and volumes by 1.5% on average. Its competing phases and elements may have used any of our builds. Put on one zero, their energies agreed within 0.13 meV per atom in nine of ten, but about one magnetic run in fifty ended in another state."}, "notes": ["A learned potential took the relaxation's first steps, and DFT finished it. No distortion of lower symmetry was looked for, except any that an order of spins or orbitals brings, so the crystal may be unstable against one.", "The values with spin–orbit coupling rest on a further run, with no atom moved. All the others leave it out.", "The hull is built from a list of measured and predicted phases of these elements, in the same method. Most of those were relaxed by a learned potential and then loosely by DFT, which in a few left the potential's cell as it was.", "In our tests the cohesive energies of 22 transition metals missed by 0.4 eV per atom on average, and a compound carries its elements' errors in proportion.", "The states at the Fermi level are averaged over about 0.1 eV.", "A label such as Pt1 counts that element's sites, in the structure's order.", "The formation energy is relative to hcp Sc (ferromagnetic in r²SCAN, unlike the real metal; the moments lower that metal by about 40 meV per Sc atom), fcc Pt and diamond Si."], "structure": {"origin_choice": 2, "cell": {"a": 3.913, "c": 10.544}, "sites": [["Sc", "2c", 0.25, 0.25, 0.2349], ["Pt", "2a", 0.75, 0.25, 0], ["Pt", "2c", 0.25, 0.25, 0.6361], ["Si", "2b", 0.75, 0.25, 0.5], ["Si", "2c", 0.25, 0.25, 0.8569]], "relaxed_in": "r²SCAN", "before_relaxation": {"source": "a calculated one from the Alexandria database", "space_group": "P4/nmm", "origin_choice": 2, "cell": {"a": 3.938, "c": 10.594}, "sites": [["Sc", "2c", 0.25, 0.25, 0.2338], ["Pt", "2a", 0.75, 0.25, 0], ["Pt", "2c", 0.25, 0.25, 0.6355], ["Si", "2b", 0.75, 0.25, 0.5], ["Si", "2c", 0.25, 0.25, 0.8567]]}}, "values": {"formation_energy_eV_per_atom": -1.022, "energy_above_hull_meV_per_atom": 30, "cohesive_energy_eV_per_atom": 5.97, "band_gap_eV": 0.0, "states_at_fermi_level_per_eV_per_atom": 0.51, "unenhanced_sommerfeld_coefficient_mJ_per_K2_per_mol_of_atoms": 1.21, "density_g_per_cm3": 10.11, "volume_Å3_per_atom": 16.14, "magnetic_order": "none", "formation_energy_with_spin_orbit_eV_per_atom": -1.014, "band_gap_with_spin_orbit_eV": 0.0, "states_at_fermi_level_with_spin_orbit_per_eV_per_atom": 0.5, "dimensions_of_bonding": 3, "is_polar": false, "nearest_neighbours_Å": {"Pt–Si": 2.33, "Sc–Si": 2.93}, "neighbours": {"Sc": "8 Si (4 at 2.93 and 4 at 3.41 Å) and 8 Pt (4 at 3.08 and 4 at 3.16 Å)", "Pt1": "4 Si at 2.47 Å, 4 Pt at 2.77 Å and 4 Sc at 3.16 Å [distorted cuboctahedron]", "Pt2": "5 Si (1 at 2.33 and 4 at 2.43 Å) and 4 Sc at 3.08 Å", "Si1": "4 Pt at 2.43 Å, 4 Si at 2.77 Å and 4 Sc at 3.41 Å", "Si2": "5 Pt (1 at 2.33 and 4 at 2.47 Å) and 4 Sc at 2.93 Å"}, "shortest_distances_of_other_pairs_Å": {"Sc–Sc": 3.91}, "lowest_mixture_of_other_formulas": [{"formula": "Sc5Pt9Si7", "space_group": "P-6", "share_of_atoms": 0.84, "formation_energy_eV_per_atom": -1.187, "structure_is_from": "the Materials Project"}, {"formula": "PtSi", "space_group": "Pnma", "share_of_atoms": 0.08, "formation_energy_eV_per_atom": -0.69, "structure_is_from": "the Materials Project"}, {"formula": "Si", "share_of_atoms": 0.08}], "energy_above_that_mixture_meV_per_atom": 30}, "notes_on_the_results": {"notes": ["Learned potentials relaxed some other structures of this formula and put them higher, and DFT didn't calculate them. The nearest is in space group I4/mmm, and is estimated to lie about 70 meV per atom higher.", "The relaxed crystal is itself among the listed phases, one built by analogy with a form of YPt₂Si₂.", "No lower state came from starting with parallel or opposed spins."]}, "run_times": {"relaxation_and_ground_state": ["The learned potential PET-MAD, first guess at the structure, which DFT may not use (10 atoms): 13 s on 4 vCPUs (AMD EPYC).", "r²SCAN single point, 11 runs: from 8 s (10 atoms, 196 k-points, light settings) to 31 s (20 atoms, 98 k-points, spin-polarised, light settings) on 4 vCPUs (AMD EPYC), summing to 2.8 min.", "r²SCAN single point, 2 runs (20 atoms, spin-polarised, light settings): 14 s (100 k-points) and 20 s (128 k-points) on 16 vCPUs (AMD EPYC).", "r²SCAN relaxation (10 atoms, 256 k-points, 7 steps): 10 s on 16 vCPUs (AMD EPYC).", "r²SCAN single point with band energies (10 atoms, 294 k-points, bands at 149 k-points): 8 s on 16 vCPUs (AMD EPYC).", "r²SCAN single point with density of states (10 atoms, 128 k-points, 1,024-point k-mesh for the density of states): 18 s on 4 vCPUs (AMD EPYC).", "r²SCAN+SOC single point with density of states (10 atoms, 128 k-points, 1,024-point k-mesh for the density of states): 21 s on 16 vCPUs (AMD EPYC).", "Together these used 33 vCPU-minutes."]}}